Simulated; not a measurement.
{"formula": "Zr3Cu", "space_group": "P4/mmm", "property": "surface energy and work function", "of": {"face": "(1 1 0)", "termination": "Zr3Cu, with Zr3Cu at 2.26 Å beneath it as cut"}, "method": {"name": "r²SCAN on a slab", "program": "dft", "known_error": "In our r²SCAN tests, work functions were 0.2 eV too low on average and up to 0.7 (37 faces of 16 crystals), and five elements' mean surface energies within 21% of measurement; compounds' are untested."}, "notes": ["The surface stress is rough: in our test on one face of a metal, it went from 0.8 to 1.9 N/m with the mesh and the thickness.", "The cut breaks 27.9 Zr–Zr (3.18 to 3.19 Å), 11.1 Zr–Cu (2.85 Å) and 5.6 Cu–Cu (3.19 Å) bonds per nm², for the two new faces together.", "The slab is bare and stoichiometric. A learned potential (PET-OMat) chose its cut and starting positions, from which r²SCAN relaxed it. A reconstruction may have been missed, and no other thickness was tried."], "values": {"surface_energy_J_per_m2": 1.72, "work_function_eV": 3.86, "tensile_surface_stress_averaged_over_directions_N_per_m": 1.8, "outer_atoms_move_out_from_slab_middle_A": {"Zr": {"least": -0.15, "greatest": -0.04}, "Cu": -0.17}}, "structure": {"cell": {"a": 3.19, "c": 7.958}, "sites": [["Zr", "1a", 0, 0, 0], ["Zr", "2h", 0.5, 0.5, 0.281], ["Cu", "1b", 0, 0, 0.5]], "relaxed_in": "r²SCAN", "starting_structure": "a calculated one from the Alexandria database", "slab": {"atoms": 28, "thickness_A": 15.8, "surface_cell": {"a": 4.51, "b": 7.96, "gamma": 90.0}}}, "ground_state": {"method": "r²SCAN", "program": "dft", "energy_above_hull_meV_per_atom": 25, "magnetic_order": "none"}, "run_times": {"this_property": ["The learned potential PET-OMat, first guess at the structure, which DFT may not use (4 atoms): 9 s on 4 vCPUs (AMD EPYC).", "The learned potential PET-OMat, screening and relaxations of candidate slabs, 3 runs (at most 112 atoms): from 33 s (1 face) to 3.9 min (14 faces) on 16 vCPUs (AMD EPYC), summing to 5.2 min.", "r²SCAN relaxation in a fixed cell, 3 runs (cell with vacuum): from 28 s (28 atoms, 40 k-points, 5 steps) to 1.7 min (20 atoms, 60 k-points, 6 steps) on 16 vCPUs, summing to 3.0 min.", "r²SCAN relaxation in a fixed cell, 2 runs (8 atoms, 144 k-points, cell with vacuum): 43 s (5 steps) and 46 s (4 steps) on 4 vCPUs (Intel Xeon).", "r²SCAN single point, 3 runs (cell with vacuum): from 28 s (20 atoms, 119 k-points) to 53 s (40 atoms, 68 k-points) on 16 vCPUs (AMD EPYC), summing to 1.9 min.", "r²SCAN single point, 6 runs: from 25 s (4 atoms, 2,601 k-points) to 65 s (8 atoms, 1,428 k-points) on 4 vCPUs, summing to 4.4 min.", "Together these used 3.1 vCPU-hours.", "These runs were for 5 cuts of its faces together."]}}